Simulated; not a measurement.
{"formula": "CdTe", "space_group": "P6_3mc", "property": "point defect", "of": {"defect": "Sb on Te's site"}, "method": {"name": "HSE06 supercell at one k-point, with the atoms held where r²SCAN+rVV10 left them after a search in PBEsol, and corrected for its size", "program": "VASP 6.6.1, with our DFT code for the band gap and the permittivities, and pydefect 0.10.1 for the correction", "known_error": "Only two deep acceptors' levels were checked, which were 0.06 and 0.13 eV deeper than measured; it binds localised holes less deeply than our study in r²SCAN, by up to 2 eV in the widest gaps."}, "notes": ["Charges from +3 to −1 were calculated, in a supercell of 48 atoms whose images lie 11.9 Å apart. There, at one mean-value k-point, away from Γ, VASP relaxed 17 defect structures with PBEsol, and then, with r²SCAN+rVV10, the best at each charge that the defect held. A relaxation stops, often at its first step in the second functional, once it is predicted to gain under 4 meV more in the first or 8 meV in the second, and that gain is counted. One that runs out of steps may have up to 50 meV left. The size correction (after Kumagai and Oba) uses a static permittivity of 10.0 to 10.4 by axis.", "Only the nearest neighbours are listed, so longer bonds may be left out.", "The remaining notes are on the crystal's structure and ground state.", "The gap in r²SCAN+rVV10 is typically 20 to 30% too narrow, by our tests.", "With spin–orbit coupling a gap in r²SCAN+rVV10 is usually too narrow, so it needn't be nearer the real one than the gap without."], "caution": "Some of these results are doubtful; see the notes after them.", "values": {"host_band_gap_eV": 1.61, "stable_charges": [0, -1], "further_charges_may_be_stable": true, "transition_levels": [{"charges": "0/-1", "above_valence_band_eV": 0.39, "below_conduction_band_eV": 1.22}]}, "measured": ["Measured on CdTe (F-43m): defect level above the valence band 280 meV (for Sb, acceptor ionization energy, Te site).", "Measured on CdTe (F-43m): defect level above the valence band 0.29 eV (single crystal, for Sb, acceptor, Sb on Te site, high-temperature Hall effect).", "Measured on CdTe (F-43m): defect level above the valence band 0.28 eV (single crystal, for Sb, acceptor, Sb on Te site, Hall effect).", "Measured on CdTe (F-43m): defect level above the valence band 0.29 eV (single crystal, for Sb, acceptor, Te site, Hall effect and PL)."], "structure": {"cell": {"a": 4.605, "c": 7.55}, "sites": [["Cd", "2b", "1/3", "2/3", 0], ["Te", "2b", "1/3", "2/3", 0.3742]], "relaxed_in": "r²SCAN+rVV10", "starting_structure": "a calculated one from the Materials Project"}, "ground_state": {"method": "r²SCAN+rVV10", "program": "our DFT code", "energy_above_hull_meV_per_atom": 0, "magnetic_order": "none"}, "notes_on_the_results": {"notes": ["VASP then ran HSE06 on four of the defect's structures and on the perfect cell, with the atoms held. Those are the states that were stable in r²SCAN or might become so, and the hybrid hasn't tested any other charge. The valence-band top is the perfect cell's highest level, moved by r²SCAN's step from its k-point to the true top, and the gap of 1.6 eV is HSE06's by our DFT code. These values leave out spin–orbit coupling, which narrows the ground state's gap by 0.26 eV.", "As the Fermi level rises through the gap, the defect's charge goes from 0 to −1. (0/−1) lies 0.39 eV above the valence-band top and 1.22 eV below the conduction-band bottom. No positive state was found to be stable in the gap (but no starting structure put a second hole into the first one's distortion).", "Counting from the valence-band top, the study from r²SCAN+rVV10's energies, in the same gap, has (0/−1) at 0.48 eV. That study's energy at a charge of 0 isn't plain r²SCAN's, whose self-interaction tends to spread a carrier. The trapped hole's energy is taken from its orbital, as calculated in the same structure without that carrier.", "At a charge of −1, it has 4 Cd at 2.73 Å, where Te had 4 Cd at 2.82 Å. At a charge of 0, with one unpaired electron and 45% of the atoms' spin on one Sb, it has 4 Cd at 2.76 to 2.97 Å, where Te had 4 Cd at 2.82 Å.", "With self-interaction taken out, the study in r²SCAN traps a hole 0.48 eV from the valence-band top, at a charge of 0. Methods can differ by half an eV or more on such a carrier, even on one structure.", "Another form of this crystal is 3 meV per atom lower, so this one may be unstable to a distortion that this supercell can't hold."]}, "run_times": {"this_property": ["Our DFT code, r²SCAN single point, 2 runs (4 atoms): 6 s (75 k-points) and 7 s (320 k-points) on 4 vCPUs (AMD EPYC).", "Our DFT code, r²SCAN single point with band energies, 3 runs (4 atoms): from 6 s (75 k-points, bands at 3 k-points) to 10 s (75 k-points, bands at 60 k-points) on 4 vCPUs, summing to 22 s.", "Our DFT code, HSE06 single point (4 atoms, 144 k-points): 20 s on 16 vCPUs (AMD EPYC).", "Our DFT code, r²SCAN DFPT Γ-point phonons, permittivity and Born charges with their ground state (4 atoms, 196 k-points, 600-point k-mesh for the density and further k-points of its own for the field's response): 91 s on 4 vCPUs (AMD EPYC).", "pydefect, finite-size charge corrections, 26 runs: 1 to 3 s each on 4 vCPUs, summing to 53 s.", "Its runs, timed or not, include those on the perfect crystal, and the semilocal search for the defect's structures."]}}